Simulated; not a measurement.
{"formula": "CuAlBr4", "space_group": "P-42c", "property": "point defect", "of": {"defect": "Mg on Al's site"}, "method": {"name": "r²SCAN+rVV10 supercell at one k-point, searched from several starting structures in PBEsol, corrected for its size, and set against HSE06's band edges", "program": "VASP 6.6.1, with our DFT code for the band edges and the permittivity, and pydefect 0.10.1 for the correction", "known_error": "Twenty-four acceptors' levels were 0.26 eV from measured ones on average, and mostly too deep, and localised holes were up to 0.8 eV too deep; formation energies were 0.5 eV off for Schottky and Frenkel pairs, nearly all in halides, and a like calculation of neutral oxygen vacancies was 0.8 eV off."}, "notes": ["Charges from +1 to −1 were calculated, in a supercell of 48 atoms whose images lie 11.2 Å apart. There, at one mean-value k-point, away from Γ, VASP relaxed nine defect structures with PBEsol, and then, with r²SCAN+rVV10, the best at each charge that the defect held. A relaxation stops, often at its first step in the second functional, once it is predicted to gain under 4 meV more in the first or 8 meV in the second, and that gain is counted. One that runs out of steps may have up to 50 meV left. The size correction (after Kumagai and Oba) uses a static permittivity of 4.6 to 5.6 by axis.", "The remaining notes are on the crystal's structure and ground state.", "r²SCAN+rVV10 puts Cu's and Ag's filled d levels too high, so such a compound's gap is typically 1 to 2 eV too narrow, and can close."], "caution": "Some of these results are doubtful; see the notes after them.", "values": {"host_band_gap_eV": 3.99, "stable_charges": [0, -1], "further_charges_may_be_stable": true, "transition_levels": [{"charges": "0/-1", "above_valence_band_eV": 1.1, "below_conduction_band_eV": 2.89, "kind": "hole localised at the defect"}], "formation_energy_with_fermi_level_at_valence_band_top_eV": {"0": 1.27, "-1": 2.37}, "formation_energy_with_fermi_level_in_mid_gap_eV": 0.37, "growth_for_these_energies": {"chemical_potentials_from_elements_at_0_K_eV": {"Mg": -3.58, "Al": -2.62}, "in_equilibrium_with": ["elemental Cu", "solid AlBr₃ (structure by analogy)", "solid MgAl₂Br₈ (structure by analogy)"]}, "unpaired_electrons": {"0": 1, "-1": 0}, "capture_of_a_carrier": {"charge_before": 0, "captures": "electron", "zero_phonon_line_eV": 2.89, "relaxation_energy_eV": 0.24, "mean_phonon_energy_meV": 34, "huang_rhys_factor": 6.9, "classical_barrier_to_nonradiative_capture_eV": 7.42, "emission_peak_if_radiative_eV": 2.65, "emission_width_at_300_K_eV": 0.28}}, "structure": {"cell": {"a": 5.617, "c": 10.573}, "sites": [["Cu", "2e", 0, 0, 0], ["Al", "2b", 0.5, 0, 0.25], ["Br", "8n", 0.2479, 0.265, 0.6267]], "relaxed_in": "r²SCAN+rVV10", "starting_structure": "a measured one from the Crystallography Open Database"}, "ground_state": {"method": "r²SCAN+rVV10", "program": "our DFT code", "energy_above_hull_meV_per_atom": 0, "magnetic_order": "none"}, "notes_on_the_results": {"notes": ["Aligned by the mean electrostatic potential, HSE06's valence-band top lies 1.06 eV below r²SCAN+rVV10's, and its conduction-band bottom 0.22 eV above r²SCAN+rVV10's, whose gap is 2.70 eV with the supercell's settings. Unless it is said below, a deep level stays put while those edges move, so its depth changes by that edge's shift.", "At the level (0/−1) the hole is localised on a single Cu (one with 4 Br neighbours). Its energy is taken from the orbital that it empties, in the distorted cell with that orbital filled, since r²SCAN would spread it out, and moves with the valence-band top from r²SCAN to HSE06. It isn't known whether the defect can turn positive, since no starting structure put a second hole into the first one's distortion.", "At a charge of −1, it has 4 Br at 2.48 Å, where Al had 4 Br at 2.32 Å. At a charge of 0 the defect has the localised hole. 79% of its orbital is on one Cu, with 7% on one Br nearby. The Cu's 4 bonds to Br, of 2.37 to 2.47 Å, change by between −0.03 and +0.01 Å.", "By these energies the crystal can't form from Br₂ at 1000 K and 1 bar (−1.08 eV for Br), so the growth that needs the least of that gas is taken, whether or not it is the best.", "At a charge of 0 the defect can capture an electron from the conduction-band bottom, which frees 2.89 eV. The atoms then move, by 3.4 amu^½ Å in mass-weighted distance, and give 0.24 eV to phonons, so the emission peaks at 2.65 eV. Of that relaxation, 0.12 eV is the correction for the cell's size, mostly for the ions' polarisation beyond it. The motion and its forces are only those within the cell. By the forces that set off that motion, the phonons' mean energy is 34 meV, and so the Huang–Rhys factor is 6.9. That makes the band 0.21 eV wide at half its height in the cold, and 0.28 eV at 300 K. The two states' parabolas cross 7.4 eV up, which is the classical barrier to capture without light. Any error in HSE06's gap passes into these energies. Stiff modes rule the phonons' mean energy, so the Huang–Rhys factor is a lower bound. In our tests in GaN, this method's emission peaks were 0.15 to 0.9 eV too low.", "With the Fermi level less than 1.62 eV below the conduction-band bottom its energy is below zero, so it would form until it had pushed the Fermi level back.", "Only the nearest neighbours are listed, so longer bonds may be left out. HSE06 often makes so wide a gap too narrow, by a few tenths of an eV or, in the widest, by over 2 eV, so levels may lie further from one edge or both than is given, and one just inside the true gap may be missed. The edges' error also passes into the formation energies of charged states, and of those with a shallow or localised carrier."]}, "run_times": {"this_property": ["Our DFT code, r²SCAN single point, 2 runs (12 atoms): 8 s (36 k-points) and 15 s (128 k-points) on 4 vCPUs (AMD EPYC).", "Our DFT code, r²SCAN single point with band energies, 3 runs (12 atoms): from 6 s (36 k-points, bands at 6 k-points) to 17 s (36 k-points, bands at 43 k-points) on 4 vCPUs (AMD EPYC), summing to 37 s.", "Our DFT code, HSE06 single point with band energies (12 atoms, 32 k-points, bands at 1 k-point): 52 s on 16 vCPUs (AMD EPYC).", "Our DFT code, r²SCAN DFPT Γ-point phonons, permittivity and Born charges with their ground state (12 atoms, 75 k-points, further k-points of its own for the field's response): 38 s on 16 vCPUs (AMD EPYC).", "pydefect, finite-size charge corrections, 13 runs: 1 to 2 s each on 4 vCPUs, summing to 25 s.", "Its runs, timed or not, include those on the perfect crystal, and any on an element, but not those behind its hull of competing phases."]}}